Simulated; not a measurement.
{"what": "The passage of one Rh atom through monolayer 1T-TiS₂ with two S vacancies, one in each face and as close as they can be.", "series": ["Metals through monolayer 1T-TiS₂ with two S vacancies, one in each face and as close as they can be (the metal changes)", "Rh through openings in monolayer 1T-TiS₂ (the opening changes)", "Rh through sheets with two chalcogen vacancies, one in each face and as close as they can be (the sheet changes)"], "method": "Plane-wave PAW DFT in our DFT code, with a smooth cutoff about 450 eV, Gaussian smearing of 0.05 eV, a dipole correction and a search for lower electronic states at each minimum and top. Structures, and every value that names no other method, are from r²SCAN+rVV10 on a shifted 2×2 k-mesh, at its own lattice constant. The values of HSE06+rVV10, rev-vdW-DF2, RPBE are single points at those structures, and not their own minima or saddles. HSE06's rVV10 has our DFT code's own fitted damping. RPBE has no dispersion. Each value under energies includes the change that r²SCAN+rVV10 gave on a shifted 4×4 k-mesh. The periodic cell is neutral, with one guest, and the sheet free-standing, with no substrate, metal film or field. Energies are static, with no zero-point or thermal terms, and with collinear spin and no spin–orbit coupling.", "search": "The learned potential PET-MAD-S 1.6 proposed the structures: it dropped the atom on up to ten spots of each face (or of one, where they're alike) and put it at 16 random places in the sheet, all within 3.2 Å of the defect's middle, and relaxed 5 ways through, of which 1 had its minima relaxed in DFT. The minima and tops given here were then relaxed in r²SCAN+rVV10, with every atom free and the cell fixed, the tops by a climbing elastic band. The atom was also dropped into the widest channel, and straight over the potential's best landing, in r²SCAN+rVV10 itself. The path is the lowest over all those hops, which may be joined through copies by symmetry. Hops that looked far lower than the highest weren't climbed. No path was tried on which the atom stays behind in place of one of the sheet's, so a lower route may exist. The landings and the path were chosen on the coarser k-mesh. In choosing the deepest minimum, one more within 0.15 eV of the lowest was also compared on the finer one.", "lab_check": "The barriers are unchecked, as we found no measured one for a metal's passage through a known opening. Against related measurements, mostly on supported sheets or bulk crystals, r²SCAN+rVV10 missed two of our marks. Taking a top under the free atom's energy plus 0.3 eV as passable, it gave 4 of 5 reported outcomes (3 of them inferred with DFT's help), but not the only one that was blocked, Au at bilayer silica. For K on graphene it gave a binding 46% (0.46 eV) stronger, and a height just over 7% lower, than those on graphite, against marks of 25% and 7%. It met our marks on 6 bond lengths in graphene's holes (1.2% off on average; 4 are EXAFS fits of N-doped carbon powders) and on adatoms' sites and magnetism (5 of 6 right, but not Co's site).", "known_errors": "The search can miss a lower path or minimum. A second one, with other random starts and twice the effort, moved 5 of 58 random cases' barriers by over 0.1 eV: one down by 0.4 eV (53%), and four up by 8 to 14%. Another learned potential led DFT to a barrier over 0.1 eV lower in 2 of 27 (by 4 to 5%), and to such a deeper minimum in 1 of 28 (by 7% of its binding). Cells about twice as large moved 10 barriers by 0.05 eV on average (1.5% of their mean, but 45% of the smallest), and their binding energies by up to 7%, though the cases that depend most on the k-mesh weren't among them. In 4 cases VASP, on the same structures, differed by up to 0.02 eV in the barrier (at most 8%) and up to 0.13 eV in the binding energy (29% of that one).", "definitions": "A minimum counts if the guest has pulled none of the sheet's atoms from its place and lies within 4.0 Å of the defect's axis, or else only where no other was found. A landing is the lowest such one that an atom dropped from that side relaxed into, which can lie within the sheet, or at which the proposed paths stopped at over 1.9 Å from the middle on that side, if the way from there has the same top. A barrier is the path's top over that landing, so it leaves out the energy to get away again afterwards. The binding energy is the free atom's and the empty sheet's, less that of the deepest minimum that counts, which needn't lie on the path. A height is over the sheet's middle plane, as that lies about the atom. The solid metal is fcc Rh.", "empty_sheet": {"cell": "Ti16S30", "unstrained_lattice_constant_A": 3.411, "faces_are_alike": true, "widest_straight_channel_radius_to_the_nuclei_A": 2.22, "cell_moment_muB": {"r²SCAN+rVV10": 4.0, "HSE06+rVV10": 4.0, "rev-vdW-DF2": 3.29, "RPBE": 3.78}, "work_function_of_the_upper_face_eV": 5.61, "about": "This is the lowest form that was found from starts near the plain cut. One whose atoms have hopped to other sites could be lower.", "largest_move_as_the_opening_relaxed_A": 0.51}, "free_atom_moment_muB": {"r²SCAN+rVV10": 3.0, "HSE06+rVV10": 3.0, "rev-vdW-DF2": 3.0, "RPBE": 3.0}, "outcome": "A trap lies on the path, out of which the atom has to climb about 0.7 eV in r²SCAN+rVV10, more than the barrier from above. In r²SCAN+rVV10 the cell's moment is 0 μB at the upper landing and 2 at the top, so the barrier assumes that the spin changes freely on the way. In its deepest minimum the guest has opened a bond of the sheet, and pushed one S 1.6 Å from its site. That minimum still counts, as each atom keeps at least half of its bonds.", "energies": {"barrier_from_above_eV": {"r²SCAN+rVV10": 0.47, "HSE06+rVV10": 0.37, "rev-vdW-DF2": 0.51, "RPBE": 0.45}, "top_over_the_free_atom_eV": {"r²SCAN+rVV10": -4.35, "HSE06+rVV10": -3.76, "rev-vdW-DF2": -4.77, "RPBE": -3.68}, "top_over_the_deepest_minimum_eV": {"r²SCAN+rVV10": 0.72, "HSE06+rVV10": 0.9, "rev-vdW-DF2": 0.7, "RPBE": 0.7}, "top_over_the_solid_metal_eV": {"r²SCAN+rVV10": 1.44}, "deepest_minimum_over_an_adatom_on_the_perfect_sheet_eV": {"HSE06+rVV10": -0.63, "rev-vdW-DF2": -0.34, "RPBE": -0.28}, "top_over_an_adatom_on_the_perfect_sheet_eV": {"r²SCAN+rVV10": 0.25, "HSE06+rVV10": 0.27, "rev-vdW-DF2": 0.36, "RPBE": 0.41}}, "landing_from_above": {"height_A": 1.17, "nearest_neighbours_A": {"S": [2.33, 2.33], "Ti": [2.42, 2.42, 2.62]}, "guest_hirshfeld_moment_muB": 0.0, "guest_bader_charge_e": -0.63, "largest_move_of_a_sheet_atom_A": 0.45, "cell_moment_muB": {"r²SCAN+rVV10": 0.0, "HSE06+rVV10": 1.0, "rev-vdW-DF2": 0.0, "RPBE": 0.0}, "about_the_moments": "On the finer k-mesh r²SCAN+rVV10 gives the cell 0.74 μB, so these moments, and the splitting of any levels, come partly from the coarser one.", "work_function_of_the_upper_face_eV": 5.56}, "deepest_minimum": {"height_A": -0.69, "nearest_neighbours_A": {"S": [2.3, 2.34], "Ti": [2.38, 2.47, 2.66]}, "guest_hirshfeld_moment_muB": 0.02, "guest_bader_charge_e": -0.28, "sheet_bonds_opened": ["S–Ti from 2.30 to 3.52 Å", "S–Ti from 2.51 to 3.97 Å"], "sheet_bonds_made": ["S–Ti from 4.42 to 2.55 Å"], "largest_move_of_a_sheet_atom_A": 1.56, "cell_moment_muB": {"r²SCAN+rVV10": 3.0, "HSE06+rVV10": 3.0, "rev-vdW-DF2": 2.38, "RPBE": 2.8}, "work_function_of_the_upper_face_eV": 5.52}, "top_of_the_path": {"height_A": 1.41, "nearest_neighbours_A": {"Ti": [2.31, 2.49, 2.72], "S": [2.45]}, "guest_hirshfeld_moment_muB": 0.31, "guest_bader_charge_e": -0.51, "largest_move_of_a_sheet_atom_A": 0.46, "cell_moment_muB": {"r²SCAN+rVV10": 2.03, "HSE06+rVV10": 1.0, "rev-vdW-DF2": 1.67, "RPBE": 1.89}, "about_the_moments": "On the finer k-mesh r²SCAN+rVV10 gives the cell 2.54 μB, so these moments, and the splitting of any levels, come partly from the coarser one.", "work_function_of_the_upper_face_eV": 5.48, "energy_of_bending_the_sheet_alone_eV": 1.38}, "path": {"about": "From above to below, in r²SCAN+rVV10, without the finer mesh. Energies count from the landing from above, and the images' include the smearing's entropy.", "steps": [{"minimum_eV": 0.0, "height_A": 1.17, "nearest_neighbours_A": {"S": [2.33, 2.33], "Ti": [2.42, 2.42, 2.62]}}, {"hop": "climbed", "top_eV": 0.46, "images_height_A": [1.17, 1.14, 1.41, 1.59, 1.57], "images_eV": [0.0, 0.27, 0.47, 0.06, -0.22], "images_cell_moment_muB": [0.0, 0.0, 2.0, 3.0, 3.0]}, {"minimum_eV": -0.22, "height_A": 1.57, "nearest_neighbours_A": {"Ti": [2.28, 2.54, 3.2], "S": [2.35, 2.54, 2.65]}}, {"hop": "climbed", "top_eV": 0.34, "images_height_A": [1.57, 1.61, 1.33, 1.0, 0.69, 0.2, -0.6, -0.69], "images_eV": [-0.22, -0.02, 0.27, 0.35, 0.16, 0.22, -0.25, -0.24], "images_cell_moment_muB": [3.0, 3.0, 3.0, 3.0, 3.0, 3.0, 3.0, 3.0], "its_dips_relaxed": [{"minimum_eV": 0.15, "height_A": 0.7, "nearest_neighbours_A": {"Ti": [2.27, 2.46, 2.89], "S": [2.41, 2.47]}}]}, {"minimum_eV": -0.25, "height_A": -0.69, "nearest_neighbours_A": {"S": [2.3, 2.34], "Ti": [2.38, 2.47, 2.66]}}, {"hop": "climbed", "top_eV": 0.34, "images_height_A": [-0.69, -0.66, -0.59, -0.72, -1.0, -1.28, -1.6, -1.57], "images_eV": [-0.24, -0.26, 0.07, 0.17, 0.35, 0.2, 0.03, -0.22], "images_cell_moment_muB": [3.0, 3.0, 3.0, 3.0, 3.0, 3.0, 3.0, 3.0]}, {"minimum_eV": -0.22, "height_A": -1.57, "nearest_neighbours_A": {"Ti": [2.28, 2.54, 3.2], "S": [2.35, 2.54, 2.65]}}, {"hop": "a copy of another by symmetry", "top_eV": 0.46, "images_height_A": [-1.57, -1.59, -1.41, -1.14, -1.17], "images_eV": [-0.22, 0.06, 0.47, 0.27, 0.0], "images_cell_moment_muB": [3.0, 3.0, 2.0, 0.0, 0.0]}, {"minimum_eV": 0.0, "height_A": -1.17, "nearest_neighbours_A": {"S": [2.33, 2.33], "Ti": [2.42, 2.42, 2.62]}}], "crosses_this_far_from_the_axis_A": 0.6}, "structures": {"about": "Cartesian positions in Å, from r²SCAN+rVV10, of the guest and of 24 of the sheet's atoms about its way.", "cell": [[13.645, 0.0, 0.0], [-6.822, 11.817, 0.0], [0.0, 0.0, 17.0]], "empty": ["Ti -1.10 1.92 0.00", "Ti -2.64 4.57 0.00", "S -0.89 3.58 1.48", "S -2.65 2.56 -1.48", "Ti 2.64 -4.57 0.00", "Ti 1.10 -1.92 0.00", "S 2.65 -2.56 1.48", "S 0.89 -3.58 -1.48", "Ti 2.85 1.65 -0.14", "S 4.23 0.52 1.38", "S 2.38 -0.47 -1.25", "Ti 0.89 4.48 -0.01", "S 2.57 3.41 1.38", "S 0.79 2.30 -1.25", "Ti 4.32 -1.47 -0.01", "S 4.27 -3.44 -1.43", "S 4.38 2.52 -1.50", "Ti -4.32 1.47 0.01", "S -2.38 0.47 1.25", "S -4.23 -0.52 -1.38", "Ti -0.89 -4.48 0.01", "Ti -2.85 -1.65 0.14", "S -0.79 -2.30 1.25", "S -2.57 -3.41 -1.38"], "landing_from_above": ["Rh -0.57 -0.33 1.23", "Ti -0.95 1.71 -0.02", "Ti -2.63 4.48 -0.03", "S -0.84 3.49 1.41", "S -2.63 2.46 -1.43", "Ti 2.57 -4.52 -0.01", "Ti 1.01 -1.68 -0.01", "S 2.60 -2.47 1.42", "S 0.82 -3.51 -1.43", "Ti 2.79 1.61 -0.21", "S 4.20 0.52 1.32", "S 2.47 -0.49 -1.38", "Ti 0.85 4.47 -0.08", "S 2.55 3.38 1.31", "S 0.81 2.38 -1.39", "Ti 4.30 -1.48 -0.07", "S 4.26 -3.46 -1.46", "S 4.36 2.51 -1.52", "Ti -4.25 1.47 0.07", "S -2.67 0.62 1.55", "S -4.16 -0.54 -1.29", "Ti -0.84 -4.42 0.06", "Ti -2.69 -1.55 0.29", "S -0.80 -2.62 1.54", "S -2.55 -3.33 -1.29"], "deepest_minimum": ["Rh 0.41 0.68 -0.80", "Ti -1.26 1.55 0.66", "Ti -2.56 4.45 0.11", "S -0.75 3.56 1.58", "S -2.52 2.27 -1.08", "Ti 2.67 -4.60 -0.09", "Ti 1.28 -1.80 -0.43", "S 2.56 -2.51 1.26", "S 0.87 -3.67 -1.63", "Ti 2.65 1.56 -0.28", "S 4.11 0.46 1.27", "S 2.65 -0.50 -1.71", "Ti 0.90 4.36 -0.16", "S 2.53 3.34 1.30", "S 1.04 2.67 -1.76", "Ti 4.38 -1.54 -0.13", "S 4.33 -3.54 -1.50", "S 4.37 2.50 -1.52", "Ti -4.45 1.50 0.27", "S -2.95 0.49 1.88", "S -4.28 -0.47 -1.22", "Ti -0.79 -4.74 -0.20", "Ti -2.93 -1.39 0.33", "S -0.50 -0.88 0.69", "S -2.43 -3.23 -1.09"], "top_of_the_path": ["Rh 0.58 0.21 1.37", "Ti -0.82 1.64 0.21", "Ti -2.58 4.44 -0.04", "S -0.83 3.51 1.51", "S -2.53 2.40 -1.33", "Ti 2.62 -4.53 -0.10", "Ti 1.24 -1.62 -0.18", "S 2.64 -2.50 1.34", "S 0.86 -3.51 -1.50", "Ti 2.52 1.42 -0.12", "S 4.17 0.44 1.35", "S 2.63 -0.47 -1.61", "Ti 0.87 4.46 -0.04", "S 2.49 3.36 1.40", "S 0.75 2.43 -1.40", "Ti 4.39 -1.48 -0.11", "S 4.31 -3.50 -1.50", "S 4.26 2.50 -1.39", "Ti -4.27 1.47 0.07", "S -2.62 0.55 1.50", "S -4.23 -0.49 -1.33", "Ti -0.83 -4.55 -0.07", "Ti -2.88 -1.53 0.27", "S -0.69 -1.88 1.18", "S -2.55 -3.31 -1.26"]}, "run_times": ["relaxation with r²SCAN+rVV10 in our DFT code (3 atoms): 6 s on 8 vCPUs (AMD EPYC).", "starting structures, relaxed by the learned potential PET-MAD-S 1.6 (46 atoms): 52 s on 4 vCPUs (AMD EPYC).", "r²SCAN+rVV10 relaxations in our DFT code, with searches for lower electronic states, 27 runs (46 to 47 atoms): 158 to 3,726 s each on 16 vCPUs (AMD EPYC, Intel Xeon).", "a search for resting places and paths, by the learned potential PET-MAD-S 1.6 (47 atoms): 442 s on 8 vCPUs (AMD EPYC).", "r²SCAN+rVV10 climbing elastic band in our DFT code, with a search for lower electronic states at its top, 3 runs (47 atoms): 1,547 to 2,098 s each on 16 vCPUs (AMD EPYC).", "single points in our DFT code, with searches for lower electronic states, by r²SCAN+rVV10, rev-vdW-DF2, RPBE, 6 runs (1 to 47 atoms): 60 to 1,033 s each on 16 vCPUs (AMD EPYC).", "HSE06+rVV10 single point in our DFT code, started from r²SCAN+rVV10's, with searches for lower electronic states, 5 runs (1 to 47 atoms): 14 to 184 s each on one H200.", "single points in our DFT code, with searches for lower electronic states, by r²SCAN+rVV10 (46 atoms): 707 s on 16 vCPUs (Intel Xeon).", "r²SCAN+rVV10 relaxation of the solid metal in our DFT code (1 atoms): 10 s on 8 vCPUs (AMD EPYC)."]}